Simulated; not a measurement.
{"formula": "MnAl2H5", "space_group": "I4mm", "property": "relaxed structure and formation energy", "method": {"name": "r²SCAN", "program": "dft", "known_error": "On compounds other than oxides and halides in our tests, it missed measured formation enthalpies by 0.06 eV per atom and volumes by 1.6% on average. Its competing phases and elements may have used any of our builds. Put on one zero, their energies agreed within 0.13 meV per atom in nine of ten, but about one magnetic run in fifty ended in another state."}, "notes": ["A learned potential took the relaxation's first steps, and DFT finished it. No distortion of lower symmetry was looked for, except any that an order of spins or orbitals brings, so the crystal may be unstable against one.", "The hull is built from a list of measured and predicted phases of these elements, in the same method. Most of those were relaxed by a learned potential and then loosely by DFT, which in a few left the potential's cell as it was.", "In our tests the cohesive energies of 22 transition metals missed by 0.4 eV per atom on average, and a compound carries its elements' errors in proportion.", "The formation energy leaves out zero-point energy, which matters with so much hydrogen.", "A label such as H1 counts that element's sites, in the structure's order.", "The formation energy is relative to antiferromagnetic δ-Mn (lower in r²SCAN than its usual form), fcc Al and H₂ molecules.", "Our list of phases has no other structure of this formula, so none was compared."], "values": {"formation_energy_eV_per_atom": -0.044, "energy_above_hull_meV_per_atom": 72, "cohesive_energy_eV_per_atom": 2.81, "band_gap_eV": 0.96, "gap_is_direct": false, "least_direct_gap_eV": 1.89, "density_g_per_cm3": 3.45, "volume_Å3_per_atom": 6.86, "magnetic_order": "none", "dimensions_of_bonding": 3, "is_polar": true, "nearest_neighbours_Å": {"Mn–H": 1.53, "Al–H": 2.08}, "neighbours": {"Mn": "5 H (1 at 1.53 and 4 at 1.56 Å) and 8 Al (4 at 2.59 and 4 at 2.64 Å)", "Al": "10 H (2 at 2.08, 4 at 2.15 and 4 at 2.18 Å) and 4 Mn (2 at 2.59 and 2 at 2.64 Å)", "H1": "1 Mn at 1.53 Å and 4 Al at 2.08 Å", "H2": "1 Mn at 1.56 Å and 4 Al (2 at 2.15 and 2 at 2.18 Å)"}, "shortest_distances_of_other_pairs_Å": {"Al–Al": 2.94}, "lowest_mixture_of_other_formulas": [{"formula": "AlH3", "space_group": "R-3c", "share_of_atoms": 0.5, "formation_energy_eV_per_atom": -0.068, "structure_is_from": "the Materials Project"}, {"formula": "MnAl", "space_group": "P4/mmm", "share_of_atoms": 0.25, "formation_energy_eV_per_atom": -0.324, "structure_is_from": "the Materials Project"}, {"formula": "H2", "share_of_atoms": 0.25}], "energy_above_that_mixture_meV_per_atom": 72}, "structure": {"cell": {"a": 4.157, "c": 6.35}, "sites": [["Mn", "2a", 0, 0, 0], ["Al", "4b", 0, 0.5, 0.2446], ["H", "2a", 0, 0, 0.241], ["H", "8c", 0.2356, 0.2356, 0.4904]], "relaxed_in": "r²SCAN", "before_relaxation": {"source": "a calculated one from the Alexandria database", "space_group": "I4mm", "cell": {"a": 4.177, "c": 6.372}, "sites": [["Mn", "2a", 0, 0, 0], ["Al", "4b", 0, 0.5, 0.245], ["H", "2a", 0, 0, 0.2434], ["H", "8c", 0.2339, 0.2339, 0.4896]]}}, "notes_on_the_results": {"notes": ["Through its 5 H, Mn shares faces with 4 Al, and edges with 4 Al. Through its 10 H, Al shares faces with 2 Mn and 6 Al, edges with 2 Mn, and corners with 10 Al.", "No moments survive from a start with parallel spins.", "The band gap is indirect, from Γ to a point near k = (0.5, 0.14, 0.5). The least direct gap lies at a point near k = (0.28, 0.28, 0). Here k is in the reciprocal axes of the conventional cell.", "At its size, the gap in r²SCAN is typically 20 to 40% too narrow, by our tests, and can be under half the real one."]}, "run_times": {"relaxation_and_ground_state": ["The learned potential PET-OMat, first guess at the structure, which DFT may not use (8 atoms): 16 s on 4 vCPUs (Intel Xeon).", "r²SCAN single point, 2 runs (8 atoms): 6 s (9×9×9 k-mesh) and 7 s (200 k-points, spin-polarised) on 4 vCPUs (Intel Xeon).", "r²SCAN relaxation (8 atoms, 200 k-points, 7 steps): 14 s on 4 vCPUs (Intel Xeon).", "r²SCAN single point with band energies, 2 runs (8 atoms, 200 k-points): 6 s (bands at 17 k-points) and 8 s (bands at 107 k-points) on 4 vCPUs (Intel Xeon).", "Together these used 3.8 vCPU-minutes."]}}